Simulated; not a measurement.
{"formula": "Zn2SnO4", "space_group": "Imma", "property": "point defect", "of": {"defect": "Al on Sn's site"}, "method": {"name": "HSE06 supercell at one k-point, with the atoms held where r²SCAN left them after a search in PBEsol, and corrected for its size", "program": "VASP 6.6.1, with our DFT code for the band gap and the permittivities, and pydefect 0.10.1 for the correction", "known_error": "Only two deep acceptors' levels were checked, which were 0.06 and 0.13 eV deeper than measured; it binds localised holes less deeply than our study in r²SCAN, by up to 2 eV in the widest gaps."}, "notes": ["Charges from +1 to −1 were calculated, in a supercell of 84 atoms whose images lie 10.5 Å apart. There, at one mean-value k-point, away from Γ, VASP relaxed seven defect structures with PBEsol, and then, with r²SCAN, the best at each charge that the defect held. A relaxation stops, often at its first step in the second functional, once it is predicted to gain under 4 meV more in the first or 8 meV in the second, and that gain is counted. One that runs out of steps may have up to 50 meV left. The size correction (after Kumagai and Oba) uses a static permittivity of 10.7 to 11.2 by axis.", "VASP then ran HSE06 on four of the defect's structures and on the perfect cell, with the atoms held. Those are the states that were stable in r²SCAN or might become so, and the hybrid hasn't tested any other charge. The valence-band top is the perfect cell's highest level, moved by r²SCAN's step from its k-point to the true top, and the gap of 2.8 eV is HSE06's by our DFT code. These values leave out spin–orbit coupling, which hardly changes the ground state's gap.", "Only the nearest neighbours are listed, so longer bonds may be left out.", "The remaining notes are on the crystal's structure and ground state.", "The gap of an oxide of Zn, Cd, In or tetravalent Sn in r²SCAN is often half the real one."], "caution": "Some of these results are doubtful; see the notes after them.", "structure": {"cell": {"a": 5.996, "b": 6.236, "c": 8.672}, "sites": [["Zn", "4c", 0.25, 0.25, 0.25], ["Zn", "4e", 0, 0.25, 0.641], ["Sn", "4a", 0, 0, 0], ["O", "8h", 0, 0.0168, 0.2348], ["O", "8i", 0.2332, 0.25, 0.0008]], "relaxed_in": "r²SCAN", "starting_structure": "a calculated one from the Materials Project"}, "values": {"host_band_gap_eV": 2.82, "stable_charges": [0, -1], "further_charges_may_be_stable": true, "transition_levels": [{"charges": "0/-1", "above_valence_band_eV": null, "below_conduction_band_eV": null}]}, "ground_state": {"method": "r²SCAN", "program": "our DFT code", "energy_above_hull_meV_per_atom": 19, "magnetic_order": "none"}, "notes_on_the_results": {"notes": ["As the Fermi level rises through the gap, the defect's charge goes from 0 to −1. (0/−1) isn't settled: at a charge of 0, the study in r²SCAN, with self-interaction taken out, traps its hole, and the hybrid binds it less than that study does, and by under 0.6 eV if at all, on a structure from that study. Whatever that state's energy, the charges +1 and −1 cross 0.24 eV above the valence-band top and 2.58 eV below the conduction-band bottom, so the acceptor level is at least that deep. It isn't known whether the defect can turn positive.", "Counting from the valence-band top, the study from r²SCAN's energies, in the same gap, has (0/−1) at 0.83 eV. That study's energy at a charge of 0 isn't plain r²SCAN's, whose self-interaction tends to spread a carrier. The trapped hole's energy is taken from its orbital, as calculated in the same structure without that carrier.", "At a charge of −1, it has 6 O at 1.90 to 1.98 Å, where Sn had 6 O at 2.04 to 2.09 Å.", "With self-interaction taken out, the study in r²SCAN traps a hole 0.83 eV from the valence-band top, at a charge of 0. Methods can differ by half an eV or more on such a carrier, even on one structure.", "These further numbers aren't settled. A state at a charge of 0 isn't counted, since a carrier is bound less than in r²SCAN with its self-interaction taken out. If it is counted, then by HSE06's own states, at +1, 0 and −1, (0/−1) lies 0.50 eV above the valence-band top.", "No starting structure put a second hole into the first one's distortion, so a state with two may lie lower than any here, which would deepen its level or add one.", "HSE06 often makes so wide a gap too narrow, by a few tenths of an eV or, in the widest, by over 2 eV, so levels may lie further from one edge or both than is given, and one just inside the true gap may be missed.", "The remaining notes are on the crystal's structure and ground state.", "Learned potentials relaxed some other structures of this formula and put them higher, and DFT didn't calculate them, so one may still be lower."]}, "run_times": {"this_property": ["Our DFT code, r²SCAN single point (14 atoms, 4×4×4 k-mesh): 7 s on 4 vCPUs (AMD EPYC).", "Our DFT code, HSE06 single point (14 atoms, 4×4×4 k-mesh): 36 s on 16 vCPUs (AMD EPYC).", "Our DFT code, r²SCAN single point with band energies (14 atoms, 5×5×5 k-mesh, bands at 4 k-points): 9 s on 4 vCPUs (AMD EPYC).", "Our DFT code, r²SCAN DFPT Γ-point phonons, permittivity and Born charges with their ground state (14 atoms, 5×5×5 k-mesh, further k-points of its own for the field's response): 59 s on 16 vCPUs (AMD EPYC).", "pydefect, finite-size charge corrections, 15 runs: 2 to 4 s each on 4 vCPUs (AMD EPYC), summing to 41 s.", "Its runs, timed or not, include those on the perfect crystal, and the semilocal search for the defect's structures."]}}